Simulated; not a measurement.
{"material": "amorphous Y₀.₇Hf₀.₃O₁.₆₅ on GaN", "family": "amorphous insulators on GaN and silicon carbide", "design": {"channel": "GaN", "host": "Y", "guest": "Hf", "share": 0.3, "nitrogen": 0}, "what": "one cell of amorphous Y₀.₇Hf₀.₃O₁.₆₅", "formula": "Hf11Y26O61", "method": "Quenched from the melt with the learned potential PET-MAD, which also gave the vibrations, and relaxed with its cell in r²SCAN (our DFT code). The gap with vibrations is from one snapshot, so its difference from the gap at rest is noisy. A gap is at Γ. It passes over one filled level for every 20 anions, and up to as many empty ones that are spread over fewer than ten atoms. The optical permittivity is from r²SCAN in VASP.", "check_against_measurements": {"summary": "Barriers for holes were compared with 18 photoemission values from three groups, mostly of simple oxides on GaN. A change of insulator within one group's values was 0.63 eV off, against 1.03 eV for predicting no change, but among the metal oxides alone it was hardly better than predicting no change. Barriers for electrons failed the same check (1.6 eV off, no better than no change), and oxynitrides, the interface's own dipole and the other properties are unchecked.", "properties": {"barrier for holes": {"bar": "missed, with an error in a change of 0.63 eV, where 0.5 was allowed and predicting no change gives 1.03", "least_change_taken_as_resolved": "0.65 eV"}}, "failed": {"barrier for electrons": "an error in a change of 1.63 eV, against a bar of 0.50 and 1.60 for predicting no change"}}, "known_limit": "Against 12 measured cases on GaN and SiC, ten of this method's conduction edges were within about 0.8 eV, as often high as low. MgO's was about 3 eV too low, and that of an oxide of Al and Ti 1.5 eV too high. So a change in the barrier for electrons between insulators was no better than predicting none.", "caveats": ["By our own rule, a cell is partly crystallised if its cations' strongest Bragg peak is over half a perfect crystal's. Glassy ones have 0.15 to 0.4 of it, and some lie between.", "The hybrid's gaps of these glasses can miss those of real films by about 2 eV either way. Silica's is 9.9 eV against a measured 8.9 (Afanas'ev and Stesmans, 2000), and MgO's barriers on GaN are 2.3 eV for holes and 0.1 for electrons, against a measured 1.2 and 2.8 (Supardan and colleagues, 2019)."], "quench_ps": 14.1, "partly_crystallised": false, "density_g_cm3": 6.269, "optical_permittivity_zz": 3.928, "gap_ev": {"r2scan": 3.876, "hse06": 4.86, "dielectric_dependent_pbe0": 5.643, "dielectric_dependent_pbe0_with_vibrations": 5.39}, "cations": {"Hf": {"anions_around": 6.0, "median_bond_angstrom": 2.068}, "Y": {"anions_around": 6.615, "median_bond_angstrom": 2.316}}, "largest_force_left_ev_angstrom": 0.032, "structure_from_learned_potential": {"lattice_angstrom": [[11.249, 0.0, 0.0], [0.0, 11.249, 0.0], [0.0, 0.0, 11.249]], "sites_fractional": [["Hf", 0.7652, 0.5641, 0.4644], ["Hf", 0.2293, 0.7068, 0.8664], ["Hf", 0.9465, 0.3877, 0.7235], ["Y", 0.0994, 0.065, 0.6562], ["Y", 0.2275, 0.5113, 0.1862], ["O", 0.522, 0.7966, 0.111], ["O", 0.9288, 0.0291, 0.5535], ["Y", 0.9624, 0.3411, 0.1997], ["O", 0.7288, 0.9734, 0.373], ["O", 0.5404, 0.2374, 0.2727], ["O", 0.1698, 0.553, 0.9909], ["O", 0.779, 0.8486, 0.6241], ["O", 0.2496, 0.2955, 0.5672], ["Hf", 0.3907, 0.2659, 0.1856], ["O", 0.0408, 0.6972, 0.8237], ["O", 0.1529, 0.0987, 0.463], ["O", 0.5984, 0.4066, 0.7893], ["O", 0.4475, 0.4852, 0.602], ["Y", 0.6814, 0.3644, 0.244], ["O", 0.5021, 0.7808, 0.7253], ["Y", 0.8192, 0.6373, 0.186], ["O", 0.5024, 0.7259, 0.4198], ["Hf", 0.9861, 0.8535, 0.9208], ["O", 0.6272, 0.4526, 0.4241], ["Y", 0.2223, 0.3375, 0.9439], ["O", 0.2386, 0.9253, 0.1901], ["Y", 0.8772, 0.8642, 0.4506], ["Y", 0.8508, 0.6933, 0.7155], ["O", 0.8619, 0.4933, 0.3255], ["O", 0.3211, 0.3782, 0.3192], ["O", 0.3781, 0.4114, 0.0771], ["O", 0.371, 0.1503, 0.0525], ["O", 0.9578, 0.7016, 0.0534], ["O", 0.7475, 0.0606, 0.8786], ["O", 0.3058, 0.0528, 0.6593], ["Y", 0.8987, 0.2147, 0.4849], ["Y", 0.6302, 0.3626, 0.6057], ["O", 0.507, 0.9498, 0.9207], ["O", 0.9887, 0.9855, 0.7999], ["O", 0.7445, 0.7181, 0.3775], ["Y", 0.7639, 0.0303, 0.6869], ["O", 0.293, 0.8702, 0.8209], ["O", 0.766, 0.8234, 0.1585], ["O", 0.1608, 0.8175, 0.9977], ["Y", 0.6764, 0.8707, 0.9911], ["Y", 0.5815, 0.143, 0.969], ["Y", 0.5996, 0.796, 0.5663], ["Y", 0.9331, 0.1571, 0.908], ["O", 0.6825, 0.6132, 0.6251], ["O", 0.8765, 0.4696, 0.0661], ["Hf", 0.9936, 0.5555, 0.9512], ["O", 0.6282, 0.5899, 0.9317], ["O", 0.3155, 0.3503, 0.7769], ["O", 0.649, 0.5484, 0.191], ["O", 0.0798, 0.62, 0.2658], ["O", 0.1524, 0.3164, 0.1432], ["Y", 0.4955, 0.5954, 0.0845], ["Y", 0.3634, 0.8765, 0.0316], ["Y", 0.2843, 0.9826, 0.3648], ["O", 0.3811, 0.6862, 0.9533], ["O", 0.1356, 0.1599, 0.9263], ["O", 0.4866, 0.137, 0.7934], ["O", 0.2408, 0.545, 0.4731], ["O", 0.3716, 0.6154, 0.2327], ["Hf", 0.4407, 0.9529, 0.7537], ["Y", 0.5996, 0.8383, 0.2818], ["Y", 0.5891, 0.1065, 0.4336], ["Y", 0.0796, 0.8021, 0.1801], ["O", 0.8218, 0.2291, 0.302], ["O", 0.2743, 0.1519, 0.2751], ["O", 0.9946, 0.2236, 0.6768], ["O", 0.8196, 0.3015, 0.8318], ["O", 0.7272, 0.1862, 0.565], ["O", 0.4916, 0.2369, 0.5458], ["O", 0.6522, 0.3202, 0.0429], ["O", 0.8394, 0.4137, 0.5715], ["O", 0.9217, 0.6659, 0.5263], ["Y", 0.147, 0.1032, 0.1046], ["Hf", 0.2044, 0.2632, 0.4032], ["Hf", 0.7171, 0.43, 0.9176], ["Y", 0.0474, 0.54, 0.4463], ["O", 0.665, 0.0323, 0.1072], ["O", 0.4699, 0.9745, 0.3608], ["O", 0.8608, 0.5292, 0.823], ["O", 0.0791, 0.4791, 0.6402], ["O", 0.2989, 0.6054, 0.7416], ["O", 0.9869, 0.915, 0.3036], ["Y", 0.8358, 0.0266, 0.1985], ["Hf", 0.263, 0.4705, 0.6347], ["O", 0.9825, 0.9598, 0.062], ["Hf", 0.3807, 0.2143, 0.6768], ["O", 0.8213, 0.806, 0.8732], ["Y", 0.5024, 0.5904, 0.7715], ["Y", 0.4347, 0.5482, 0.4078], ["O", 0.5698, 0.985, 0.6171], ["O", 0.0433, 0.3892, 0.8799], ["O", 0.0465, 0.3392, 0.3873], ["O", 0.9492, 0.1773, 0.1033]]}, "structure_after_r2scan": {"lattice_angstrom": [[11.076, 0.09, -0.225], [0.09, 10.984, 0.132], [-0.225, 0.132, 11.439]], "sites_fractional": [["Hf", 0.7337, 0.5848, 0.4444], ["Hf", 0.2258, 0.7448, 0.8406], ["Hf", 0.9493, 0.385, 0.7143], ["Y", 0.1231, 0.0588, 0.6829], ["Y", 0.2188, 0.5014, 0.2036], ["O", 0.5204, 0.7887, 0.1111], ["O", 0.9449, 0.0146, 0.5656], ["Y", 0.9654, 0.336, 0.2028], ["O", 0.7335, 0.9796, 0.3667], ["O", 0.543, 0.2217, 0.2767], ["O", 0.1642, 0.531, 0.0128], ["O", 0.765, 0.8498, 0.6059], ["O", 0.2595, 0.3148, 0.5793], ["Hf", 0.3841, 0.2495, 0.1972], ["O", 0.0392, 0.7042, 0.8221], ["O", 0.1744, 0.0832, 0.4895], ["O", 0.5804, 0.4005, 0.7808], ["O", 0.436, 0.4979, 0.601], ["Y", 0.6819, 0.3599, 0.2474], ["O", 0.4891, 0.7927, 0.7215], ["Y", 0.8289, 0.6295, 0.1765], ["O", 0.5665, 0.6835, 0.4131], ["Hf", 0.973, 0.8557, 0.9197], ["O", 0.6233, 0.4367, 0.4208], ["Y", 0.2238, 0.3394, 0.9499], ["O", 0.2409, 0.9107, 0.2008], ["Y", 0.8852, 0.8664, 0.4486], ["Y", 0.8465, 0.6887, 0.7011], ["O", 0.848, 0.4829, 0.3226], ["O", 0.3279, 0.3664, 0.3305], ["O", 0.3848, 0.398, 0.0886], ["O", 0.3634, 0.1226, 0.0721], ["O", 0.9584, 0.703, 0.0389], ["O", 0.748, 0.0545, 0.9037], ["O", 0.3175, 0.1119, 0.6907], ["Y", 0.911, 0.198, 0.4856], ["Y", 0.6607, 0.3616, 0.6094], ["O", 0.4916, 0.9527, 0.9203], ["O", 0.9739, 0.9992, 0.8052], ["O", 0.7763, 0.7266, 0.3403], ["Y", 0.7803, 0.0185, 0.701], ["O", 0.2587, 0.9013, 0.7621], ["O", 0.7765, 0.8236, 0.1377], ["O", 0.1656, 0.8383, 0.9849], ["Y", 0.6682, 0.863, 0.981], ["Y", 0.5813, 0.1415, 0.9843], ["Y", 0.5778, 0.8101, 0.5632], ["Y", 0.9309, 0.1667, 0.9119], ["O", 0.6818, 0.6071, 0.6168], ["O", 0.8824, 0.4652, 0.0586], ["Hf", 0.996, 0.5507, 0.9469], ["O", 0.6175, 0.5848, 0.9284], ["O", 0.3164, 0.3953, 0.791], ["O", 0.647, 0.5469, 0.1858], ["O", 0.0529, 0.608, 0.2553], ["O", 0.1638, 0.2999, 0.1494], ["Y", 0.4839, 0.5899, 0.0818], ["Y", 0.3634, 0.8879, 0.0476], ["Y", 0.2792, 0.9597, 0.3785], ["O", 0.3726, 0.699, 0.9378], ["O", 0.1362, 0.1549, 0.931], ["O", 0.5056, 0.1562, 0.8065], ["O", 0.2235, 0.5506, 0.4574], ["O", 0.3663, 0.6124, 0.2346], ["Hf", 0.4391, 0.9817, 0.7524], ["Y", 0.6189, 0.8397, 0.2706], ["Y", 0.5873, 0.1046, 0.4504], ["Y", 0.0756, 0.8012, 0.1749], ["O", 0.8324, 0.2214, 0.2972], ["O", 0.2828, 0.1347, 0.2992], ["O", 0.0114, 0.2269, 0.6671], ["O", 0.8067, 0.2983, 0.8011], ["O", 0.74, 0.1743, 0.5652], ["O", 0.5043, 0.2507, 0.5546], ["O", 0.6681, 0.3162, 0.0374], ["O", 0.8504, 0.4109, 0.5574], ["O", 0.9079, 0.6675, 0.519], ["Y", 0.1453, 0.095, 0.1077], ["Hf", 0.2186, 0.2508, 0.4263], ["Hf", 0.7116, 0.4275, 0.9052], ["Y", 0.0184, 0.5276, 0.4419], ["O", 0.644, 0.0157, 0.1225], ["O", 0.4734, 0.9345, 0.4085], ["O", 0.8543, 0.5275, 0.8191], ["O", 0.0674, 0.4987, 0.6406], ["O", 0.2845, 0.6399, 0.7183], ["O", 0.9976, 0.9199, 0.3021], ["Y", 0.8345, 0.0277, 0.1914], ["Hf", 0.2485, 0.4953, 0.6256], ["O", 0.9821, 0.9575, 0.0623], ["Hf", 0.4102, 0.2687, 0.6982], ["O", 0.8081, 0.8147, 0.8497], ["Y", 0.4833, 0.5959, 0.7709], ["Y", 0.4352, 0.5296, 0.4084], ["O", 0.5704, 1.0, 0.6321], ["O", 0.0383, 0.3791, 0.8768], ["O", 0.0574, 0.324, 0.3885], ["O", 0.9495, 0.1777, 0.1015]]}, "run_times": ["r²SCAN and HSE06 on the channel's crystal in our DFT code (4 atoms): 11 s on 16 vCPUs (Intel Xeon).", "melt, quench and vibrations of the glass with PET-MAD, 6 runs (98 atoms): 1,055 to 2,148 s each on 4 vCPUs (AMD EPYC, Intel Xeon).", "r²SCAN relaxation of the glass in our DFT code, 6 runs (98 atoms): 150 to 453 s each on 16 vCPUs (AMD EPYC, Intel Xeon).", "levels of the glass in our DFT code, once with HSE06 and twice with dielectric-dependent PBE0, 6 runs (98 atoms): 297 to 705 s each on 16 vCPUs (AMD EPYC, Intel Xeon).", "melt and quench of the insulator on the channel with PET-MAD, 10 runs (283 atoms): 652 to 1,603 s each on 16 vCPUs (AMD EPYC, Intel Xeon).", "r²SCAN relaxation of the stack in our DFT code, 10 runs (373 atoms): 377 to 908 s each on 16 vCPUs (AMD EPYC, Intel Xeon)."]}